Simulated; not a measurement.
{"formula": "La4SnSb2Te", "space_group": "I-4m2", "property": "Bader charges", "method": {"name": "r²SCAN+rVV10, with Bader's analysis of the density", "program": "our DFT code", "known_error": "In our tests on over 100 crystals, our DFT code's and VASP's mean charges of an element differed by 0.01 e in the median, and by about 0.3 e at most, in perchlorates, where our DFT code's match a calculation with all the electrons."}, "notes": ["Sites are numbered by element in the order of the structure's list, and are given only where an element's atoms differ by 0.05 e or more.", "A Bader charge is not an oxidation state: in a salt it's usually smaller, and in an alloy it also counts how the atoms share the space.", "Our own script averages the atoms' charges, and gives any maximum of the density on a bond between two like atoms of a non-metal or metalloid to those atoms.", "Electrons between the atoms, as in an electride, count as an atom's unless the density has a maximum there.", "The values leave out spin–orbit coupling."], "values": {"mean_charges_e": {"La": 1.55, "Sn": -1.63, "Sb": -1.62, "Te": -1.34}, "charges_of_unlike_sites_e": {"La1": 1.58, "La2": 1.52}, "mean_basin_volumes_Å3": {"La": 24.8, "Sn": 45.4, "Sb": 45.0, "Te": 43.1}}, "structure": {"cell": {"a": 6.525, "c": 13.05}, "sites": [["La", "4e", 0, 0, 0.2501], ["La", "4f", 0, 0.5, 0.003], ["Sn", "2a", 0, 0, 0], ["Sb", "2b", 0, 0, 0.5], ["Sb", "2c", 0, 0.5, 0.25], ["Te", "2d", 0, 0.5, 0.75]], "relaxed_in": "r²SCAN+rVV10", "starting_structure": "a calculated one from the Alexandria database"}, "ground_state": {"method": "r²SCAN+rVV10", "program": "our DFT code", "energy_above_hull_meV_per_atom": 15, "magnetic_order": "none"}, "run_times": {"this_property": ["Our DFT code, r²SCAN+rVV10 single point with Bader charges (8 atoms, 392 k-points): 79 s on 4 vCPUs (Intel Xeon)."]}}